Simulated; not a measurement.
{"formula": "CsYZnSe3", "space_group": "Cmcm", "property": "phonon spectrum", "method": {"name": "harmonic phonons by finite displacements in r²SCAN+rVV10", "program": "The DFT code for the forces and phonopy 4.13 for the interpolation, with our own scripts for the force constants and sums", "known_error": "In our tests of r²SCAN on insulators without moments, the highest optical frequency at Γ, without any longitudinal shift, was typically 1.3% from the measured one (91 crystals) and the entropy at 298 K 1.2% (62), with nine in ten within about 6 and 4%, but one soft polar mode was 30% too low."}, "notes": ["The force constants are from frozen waves at 6 distinct wavevectors, on a superlattice that is at least 8 Å across.", "The LO–TO splitting is from Born charges and ε∞ found by perturbation theory with r²SCAN.", "The optical frequencies at Γ are without the shift of the longitudinal modes.", "On a superlattice under 10 Å across the displacements may be off by 5% or more, since it has few of the long waves on which they rest.", "The sums over the modes are given whether or not the crystal survives to each temperature, and leave out anharmonicity and thermal expansion.", "An instability between the calculated wavevectors could be missed, as could a weak one to a uniform strain.", "The Debye temperature is that of a Debye spectrum with the same mean frequency, and can lie far from the usual one, which rests on the sound waves.", "The dispersion's lines are in the reciprocal axes of the conventional cell, and run from Γ up to the wave that doubles the primitive cell. A point with * is interpolated, which is least sure for the lowest branches, and can make a real mode imaginary. At ζ = 0 the longitudinal modes have their shift for that direction. On a superlattice under 10 Å across, a low mode with * can be off by half or more, as one was in our test of HfVGe.", "Wavevectors q are in the reciprocal axes of the conventional cell. After ≡ comes the shortest equivalent one.", "The remaining notes are on the crystal's structure and ground state.", "The gap in r²SCAN+rVV10 is typically 20 to 30% too narrow, by our tests."], "structure": {"cell": {"a": 4.129, "b": 15.784, "c": 10.908}, "sites": [["Cs", "4c", 0, 0.2589, 0.25], ["Y", "4a", 0, 0, 0], ["Zn", "4c", 0, 0.5409, 0.25], ["Se", "4c", 0, 0.946, 0.25], ["Se", "8f", 0, 0.3807, 0.5587]], "relaxed_in": "r²SCAN+rVV10", "starting_structure": "a measured one from the Crystallography Open Database"}, "values": {"has_imaginary_modes": false, "highest_frequency_cm-1": 250, "optical_frequencies_at_gamma_cm-1": [39, 47, 51, 51, 60, 61, 68, 76, 80, 81, 85, 85, 88, 110, 126, 129, 136, 146, 148, 150, 151, 154, 157, 168, 168, 170, 188, 188, 197, 207, 231, 235, 240], "highest_longitudinal_frequency_at_gamma_cm-1": 250, "frequencies_at_zone_boundary_cm-1": {"q = (1, 0, 0) ≡ (0, 1, 0)": [22, 30, 33, 42, 46, 50, 50, 58, 61, 63, 72, 74, 80, 86, 88, 89, 110, 126, 129, 138, 146, 148, 150, 151, 154, 159, 169, 170, 171, 188, 188, 197, 206, 230, 243, 245], "q = (0, 0, 1/2)": [23, 23, 32, 32, 46, 46, 60, 60, 70, 70, 77, 77, 83, 83, 83, 83, 119, 119, 127, 127, 149, 149, 152, 152, 152, 152, 169, 169, 183, 183, 210, 210, 220, 220, 246, 246], "q = (1, 0, 1/2) ≡ (0, 1, 1/2)": [32, 32, 44, 44, 51, 51, 54, 54, 62, 62, 71, 71, 83, 83, 83, 83, 121, 121, 127, 127, 149, 149, 152, 152, 153, 153, 170, 170, 182, 182, 205, 205, 216, 216, 246, 246], "q = (1/2, 1/2, 0)": [40, 41, 54, 61, 65, 68, 72, 72, 73, 76, 80, 88, 90, 104, 107, 118, 124, 126, 128, 136, 143, 159, 162, 164, 164, 164, 167, 171, 176, 184, 184, 186, 203, 212, 226, 243], "q = (1/2, 1/2, 1/2)": [41, 41, 58, 58, 66, 66, 74, 74, 79, 79, 81, 81, 98, 98, 115, 115, 123, 123, 132, 132, 150, 150, 162, 162, 163, 163, 171, 171, 175, 175, 196, 196, 201, 201, 237, 237]}, "dispersion_cm-1": {"(ζ, 0, 0)": {"ζ = 0": [0, 0, 0, 39, 47, 51, 51, 60, 61, 68, 76, 80, 81, 85, 85, 88, 110, 126, 129, 136, 146, 150, 151, 153, 157, 168, 168, 171, 188, 188, 197, 207, 218, 231, 235, 240], "ζ = 1/2*": [40, 41, 56, 59, 63, 66, 72, 73, 75, 78, 79, 88, 90, 104, 107, 119, 124, 126, 128, 136, 143, 159, 162, 163, 164, 164, 167, 171, 176, 184, 184, 186, 203, 212, 226, 243], "ζ = 1": [22, 30, 33, 42, 46, 50, 50, 58, 61, 63, 72, 74, 80, 86, 88, 89, 110, 126, 129, 138, 146, 148, 150, 151, 154, 159, 169, 170, 171, 188, 188, 197, 206, 230, 243, 245]}, "(0, ζ, 0)": {"ζ = 0": [0, 0, 0, 39, 47, 51, 51, 60, 61, 68, 76, 80, 85, 85, 88, 94, 110, 126, 129, 136, 146, 148, 150, 151, 154, 157, 168, 169, 171, 188, 188, 197, 212, 235, 240, 244], "ζ = 1/2*": [14, 19, 29, 37, 46, 48, 53, 56, 61, 70, 72, 75, 85, 87, 88, 88, 110, 126, 129, 137, 146, 148, 150, 151, 154, 158, 169, 169, 171, 188, 188, 197, 209, 232, 243, 244], "ζ = 1": [22, 30, 33, 42, 46, 50, 50, 58, 61, 63, 72, 74, 80, 86, 88, 89, 110, 126, 129, 138, 146, 148, 150, 151, 154, 159, 169, 170, 171, 188, 188, 197, 206, 230, 243, 245]}, "(0, 0, ζ)": {"ζ = 0": [0, 0, 0, 40, 47, 51, 51, 60, 61, 70, 76, 80, 81, 85, 85, 88, 114, 126, 129, 136, 146, 148, 150, 151, 154, 157, 168, 168, 183, 188, 197, 207, 228, 231, 235, 250], "ζ = 1/4*": [11, 17, 27, 38, 43, 50, 55, 60, 60, 72, 79, 79, 81, 81, 86, 86, 115, 126, 128, 129, 148, 148, 149, 151, 153, 156, 168, 169, 182, 186, 201, 211, 223, 226, 241, 249], "ζ = 1/2": [23, 23, 32, 32, 46, 46, 60, 60, 70, 70, 77, 77, 83, 83, 83, 83, 119, 119, 127, 127, 149, 149, 152, 152, 152, 152, 169, 169, 183, 183, 210, 210, 220, 220, 246, 246]}}, "density_of_states": {"bin_width_cm-1": 20, "percent_of_modes": [0, 4, 11, 17, 8, 6, 9, 9, 16, 7, 6, 4, 2]}, "mean_frequency_cm-1": 126, "mean_frequency_by_element_cm-1": {"Cs": 58, "Y": 141, "Zn": 142, "Se": 138}, "debye_temperature_of_the_mean_frequency_K": 241, "widest_gap_cm-1": 0, "zero_point_energy_meV_per_atom": 23.4, "vibrational_free_energy_meV_per_atom": {"50 K": 22, "100 K": 16, "200 K": -10, "298 K": -47, "600 K": -206, "1000 K": -476}, "vibrational_entropy_J_per_K_mol_atoms": {"50 K": 6.7, "100 K": 17.1, "200 K": 31.8, "298 K": 41.2, "600 K": 58.3, "1000 K": 71.0}, "isochoric_heat_capacity_J_per_K_mol_atoms": {"50 K": 10.8, "100 K": 18.7, "200 K": 23.0, "298 K": 24.0, "600 K": 24.7, "1000 K": 24.9}, "isochoric_specific_heat_at_298_K_J_per_g_K": 0.275, "mean_on_site_force_constant_N_per_m": {"Cs": 29, "Y": 121, "Zn": 94, "Se": 100}, "rms_displacement_along_one_axis_at_298_K_Å": {"Cs": 0.148, "Y": 0.101, "Zn": 0.116, "Se": 0.104}, "rms_displacement_along_one_axis_at_0_K_Å": {"Cs": 0.049, "Y": 0.042, "Zn": 0.049, "Se": 0.044}, "rms_displacement_by_axis_at_298_K_Å": {"Cs": {"a": 0.133, "b": 0.128, "c": 0.179}, "Y": {"a": 0.088, "b": 0.12, "c": 0.091}, "Zn": {"a": 0.114, "b": 0.132, "c": 0.101}, "Se": {"a": 0.1, "b": 0.111, "c": 0.101}}}, "ground_state": {"method": "r²SCAN+rVV10", "program": "dft", "energy_above_hull_meV_per_atom": 0, "magnetic_order": "none"}, "notes_on_the_results": {"notes": ["The zone's boundary is listed only where a wave doubles the cell. The softest mode there has 54% of its kinetic energy on Se, 23% on Y and 15% on Zn, and moves the atoms mostly along c.", "The spectrum has no gap wider than 6 cm⁻¹."]}, "run_times": {"this_property": ["r²SCAN+rVV10 single point, 56 runs: from 11 s (12 atoms, 64 k-points) to 28 s (24 atoms, 32 k-points) on 16 vCPUs (AMD EPYC), summing to 19 min.", "r²SCAN DFPT permittivity and Born charges with their ground state (12 atoms, 81 k-points, further k-points of its own for the field's response): 76 s on 16 vCPUs (Intel Xeon).", "phonopy, phonon spectrum and thermal properties from given force constants (12 atoms): 3 s on 4 vCPUs (AMD EPYC).", "phonopy, phonon density of states from given force constants (12 atoms): 2 s on 4 vCPUs (AMD EPYC).", "phonopy, phonon dispersion from given force constants (12 atoms): 2 s on 4 vCPUs (AMD EPYC).", "Together these used 5.3 vCPU-hours."]}}